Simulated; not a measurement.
{"formula": "Ba3NiIr2O9", "space_group": "P6_3/mmc", "property": "phonon spectrum", "method": {"name": "harmonic phonons by finite displacements in r²SCAN+U", "program": "The DFT code for the forces and phonopy 4.13 for the interpolation, with our own scripts for the force constants and sums", "known_error": "In our tests on crystals that r²SCAN makes magnetic metals, the highest optical frequency at Γ, without any longitudinal shift, was typically 4% from the measured one and at worst 19% (12 crystals), but it gave a stable ferromagnet (hcp Co) a large imaginary mode in two programs."}, "notes": ["The force constants are from frozen waves at 4 distinct wavevectors, on a superlattice that is at least 11 Å across. The softest waves were calculated again with more k-points.", "The electrons are smeared by 0.15 eV, which weakens any anomaly that comes from the Fermi surface.", "The sums over the modes are given whether or not the crystal survives to each temperature, and leave out anharmonicity, thermal expansion, the electrons' part and the spins' part.", "The k-points can move a metal's low modes far: in our tests a denser mesh raised one by half in one metal, and made a large imaginary one real in another.", "An instability that the Fermi surface causes between the calculated wavevectors could be missed, as could a weak one to a uniform strain.", "The Debye temperature is that of a Debye spectrum with the same mean frequency, and can lie far from the usual one, which rests on the sound waves.", "The dispersion's lines are in the reciprocal axes of the conventional cell, and run from Γ up to the wave that doubles the primitive cell. A point with * is interpolated, which is least sure for the lowest branches, and can make a real mode imaginary.", "The values leave out spin–orbit coupling.", "The remaining notes are on the crystal's structure and ground state.", "The magnetic orders were compared without spin–orbit coupling, which is strong on Ir, and can change which is lowest.", "r²SCAN+U can choose the wrong magnetic order, or give one to a crystal that really has none."], "caution": "Some of these results are doubtful; see the notes after them.", "values": {"has_imaginary_modes": false, "highest_frequency_cm-1": 738, "optical_frequencies_at_gamma_cm-1": [48, 48, 56, 56, 69, 69, 81, 84, 89, 97, 100, 100, 103, 104, 104, 113, 113, 115, 115, 116, 116, 120, 120, 121, 123, 123, 146, 157, 158, 158, 165, 176, 196, 196, 206, 212, 212, 214, 214, 216, 216, 219, 219, 235, 235, 257, 257, 258, 258, 271, 280, 289, 295, 295, 295, 302, 302, 323, 350, 360, 360, 362, 362, 425, 425, 426, 426, 462, 467, 531, 531, 534, 534, 558, 558, 558, 562, 562, 585, 585, 588, 588, 588, 603, 627, 734, 738], "frequencies_at_zone_boundary_cm-1": {"A": [25, 25, 25, 25, 55, 55, 69, 69, 69, 69, 85, 85, 94, 94, 108, 108, 108, 108, 111, 111, 116, 116, 116, 116, 120, 120, 120, 120, 122, 122, 164, 164, 174, 174, 174, 174, 198, 198, 212, 212, 214, 214, 214, 214, 234, 234, 234, 234, 251, 251, 251, 251, 276, 276, 290, 290, 301, 301, 301, 301, 338, 338, 361, 361, 361, 361, 426, 426, 426, 426, 464, 464, 532, 532, 532, 532, 561, 561, 561, 561, 570, 570, 587, 587, 587, 587, 617, 617, 736, 736], "M": [63, 67, 72, 78, 78, 80, 80, 81, 82, 86, 89, 91, 92, 92, 94, 94, 106, 106, 113, 113, 114, 116, 121, 122, 128, 128, 135, 137, 149, 149, 150, 170, 186, 192, 193, 194, 199, 201, 208, 214, 216, 224, 232, 232, 237, 237, 243, 244, 248, 266, 269, 272, 277, 280, 285, 287, 300, 305, 322, 332, 338, 344, 357, 359, 390, 395, 426, 427, 436, 439, 455, 458, 508, 524, 532, 534, 535, 548, 554, 570, 578, 583, 588, 591, 594, 595, 611, 620, 709, 717], "L": [68, 68, 73, 73, 76, 76, 84, 84, 85, 85, 90, 90, 91, 91, 94, 94, 100, 100, 114, 114, 117, 117, 124, 124, 126, 126, 134, 134, 145, 145, 164, 164, 188, 188, 189, 189, 205, 205, 211, 211, 218, 218, 228, 228, 240, 240, 245, 245, 254, 254, 270, 270, 283, 283, 287, 287, 304, 304, 326, 326, 342, 342, 358, 358, 393, 393, 427, 427, 437, 437, 456, 456, 520, 520, 526, 526, 542, 542, 565, 565, 581, 581, 589, 589, 592, 592, 616, 616, 713, 713]}, "dispersion_cm-1": {"(ζ, 0, 0)": {"ζ = 0": [0, 0, 0, 48, 48, 56, 56, 69, 69, 81, 84, 89, 97, 100, 100, 103, 104, 104, 113, 113, 115, 115, 116, 116, 120, 120, 121, 123, 123, 146, 157, 158, 158, 165, 176, 196, 196, 206, 212, 212, 214, 214, 216, 216, 219, 219, 235, 235, 257, 257, 258, 258, 271, 280, 289, 295, 295, 295, 302, 302, 323, 350, 360, 360, 362, 362, 425, 425, 426, 426, 462, 467, 531, 531, 534, 534, 558, 558, 558, 562, 562, 585, 585, 589, 589, 589, 603, 627, 734, 738], "ζ = 1/4*": [35, 43, 62, 65, 66, 72, 74, 78, 83, 84, 89, 94, 96, 99, 99, 101, 102, 103, 106, 113, 115, 118, 120, 122, 122, 123, 125, 127, 136, 150, 152, 160, 177, 185, 188, 193, 199, 202, 208, 209, 213, 214, 215, 226, 231, 235, 241, 244, 248, 256, 267, 270, 274, 278, 285, 289, 293, 301, 319, 324, 324, 341, 359, 360, 377, 381, 426, 426, 430, 431, 461, 462, 526, 528, 535, 541, 544, 546, 552, 553, 567, 582, 590, 593, 595, 600, 611, 617, 721, 728], "ζ = 1/2": [63, 67, 72, 78, 78, 80, 80, 81, 82, 86, 89, 91, 92, 92, 94, 94, 106, 106, 113, 113, 114, 116, 121, 122, 128, 128, 135, 137, 149, 149, 150, 170, 186, 192, 193, 194, 199, 201, 208, 214, 216, 224, 232, 232, 237, 237, 243, 244, 248, 266, 269, 272, 277, 280, 285, 287, 300, 305, 322, 332, 338, 344, 357, 359, 390, 395, 426, 427, 436, 439, 455, 458, 508, 524, 532, 534, 535, 548, 554, 570, 578, 583, 588, 591, 594, 595, 611, 620, 709, 717]}, "(ζ, ζ, 0)": {"ζ = 0": [0, 0, 0, 48, 48, 56, 56, 69, 69, 81, 84, 89, 97, 100, 100, 103, 104, 104, 113, 113, 115, 115, 116, 116, 120, 120, 121, 123, 123, 146, 157, 158, 158, 165, 176, 196, 196, 206, 212, 212, 214, 214, 216, 216, 219, 219, 235, 235, 257, 257, 258, 258, 271, 280, 289, 295, 295, 295, 302, 302, 323, 350, 360, 360, 362, 362, 425, 425, 426, 426, 462, 467, 531, 531, 534, 534, 558, 558, 558, 562, 562, 585, 585, 589, 589, 589, 603, 627, 734, 738], "ζ = 1/3*": [70, 70, 73, 75, 80, 80, 80, 83, 86, 86, 86, 91, 91, 96, 96, 96, 108, 108, 110, 110, 114, 127, 127, 128, 129, 129, 134, 138, 138, 146, 170, 170, 182, 188, 194, 194, 206, 206, 218, 218, 218, 218, 220, 222, 242, 247, 251, 251, 254, 255, 270, 270, 273, 273, 287, 296, 306, 306, 333, 333, 334, 334, 364, 364, 389, 395, 426, 427, 439, 439, 454, 454, 511, 511, 538, 539, 542, 542, 559, 559, 578, 586, 586, 591, 601, 601, 608, 608, 709, 713], "ζ = 1/2": [63, 67, 72, 78, 78, 80, 80, 81, 82, 86, 89, 91, 92, 92, 94, 94, 106, 106, 113, 113, 114, 116, 121, 122, 128, 128, 135, 137, 149, 149, 150, 170, 186, 192, 193, 194, 199, 201, 208, 214, 216, 224, 232, 232, 237, 237, 243, 244, 248, 266, 269, 272, 277, 280, 285, 287, 300, 305, 322, 332, 338, 344, 357, 359, 390, 395, 426, 427, 436, 439, 455, 458, 508, 524, 532, 534, 535, 548, 554, 570, 578, 583, 588, 591, 594, 595, 611, 620, 709, 717]}, "(0, 0, ζ)": {"ζ = 0": [0, 0, 0, 48, 48, 56, 56, 69, 69, 81, 84, 89, 97, 100, 100, 103, 104, 104, 113, 113, 115, 115, 116, 116, 120, 120, 121, 123, 123, 146, 157, 158, 158, 165, 176, 196, 196, 206, 212, 212, 214, 214, 216, 216, 219, 219, 235, 235, 257, 257, 258, 258, 271, 280, 289, 295, 295, 295, 302, 302, 323, 350, 360, 360, 362, 362, 425, 425, 426, 426, 462, 467, 531, 531, 534, 534, 558, 558, 558, 562, 562, 585, 585, 589, 589, 589, 603, 627, 734, 738], "ζ = 1/4*": [12, 12, 28, 38, 38, 63, 63, 70, 70, 75, 83, 88, 95, 96, 105, 105, 106, 108, 112, 112, 115, 115, 117, 118, 118, 118, 118, 122, 122, 140, 153, 163, 163, 173, 181, 188, 188, 208, 210, 212, 212, 214, 215, 215, 226, 226, 235, 235, 254, 254, 255, 255, 272, 279, 289, 293, 298, 298, 302, 302, 328, 347, 360, 360, 362, 362, 425, 425, 426, 426, 463, 466, 532, 532, 534, 534, 559, 559, 561, 562, 562, 581, 586, 586, 588, 588, 609, 624, 734, 737], "ζ = 1/2": [25, 25, 25, 25, 55, 55, 69, 69, 69, 69, 85, 85, 94, 94, 108, 108, 108, 108, 111, 111, 116, 116, 116, 116, 120, 120, 120, 120, 122, 122, 164, 164, 174, 174, 174, 174, 198, 198, 212, 212, 214, 214, 214, 214, 234, 234, 234, 234, 251, 251, 251, 251, 276, 276, 290, 290, 301, 301, 301, 301, 338, 338, 361, 361, 361, 361, 426, 426, 426, 426, 464, 464, 532, 532, 532, 532, 561, 561, 561, 561, 570, 570, 587, 587, 587, 587, 617, 617, 736, 736]}}, "density_of_states": {"bin_width_cm-1": 40, "percent_of_modes": [1, 7, 17, 10, 6, 11, 8, 5, 5, 3, 4, 2, 1, 8, 7, 3, 0, 1, 1]}, "mean_frequency_cm-1": 283, "mean_frequency_by_element_cm-1": {"Ba": 96, "Ni": 198, "Ir": 186, "O": 376}, "debye_temperature_of_the_mean_frequency_K": 542, "widest_gap_cm-1": 82, "branch_groups": [{"branches": 62, "range_cm-1": [0, 350], "kinetic_energy_percent": {"O": 44, "Ba": 29, "Ir": 17}}, {"branches": 4, "range_cm-1": [357, 395], "kinetic_energy_percent": {"O": 94}}, {"branches": 4, "range_cm-1": [425, 440], "kinetic_energy_percent": {"O": 98}}, {"branches": 2, "range_cm-1": [454, 467], "kinetic_energy_percent": {"O": 89, "Ir": 11}}, {"branches": 16, "range_cm-1": [508, 627], "kinetic_energy_percent": {"O": 94}}, {"branches": 2, "range_cm-1": [709, 738], "kinetic_energy_percent": {"O": 96}}], "zero_point_energy_meV_per_atom": 52.6, "vibrational_free_energy_meV_per_atom": {"50 K": 52, "100 K": 50, "200 K": 36, "298 K": 14, "600 K": -93, "1000 K": -291}, "vibrational_entropy_J_per_K_mol_atoms": {"50 K": 2.4, "100 K": 7.9, "200 K": 17.8, "298 K": 25.4, "600 K": 41.1, "1000 K": 53.5}, "isochoric_heat_capacity_J_per_K_mol_atoms": {"50 K": 5.0, "100 K": 10.9, "200 K": 17.6, "298 K": 20.7, "600 K": 23.7, "1000 K": 24.5}, "isochoric_specific_heat_at_298_K_J_per_g_K": 0.311, "mean_on_site_force_constant_N_per_m": {"Ba": 82, "Ni": 142, "Ir": 617, "O": 159}, "rms_displacement_along_one_axis_at_298_K_Å": {"Ba": 0.087, "Ni": 0.071, "Ir": 0.062, "O": 0.096}, "rms_displacement_along_one_axis_at_0_K_Å": {"Ba": 0.037, "Ni": 0.04, "Ir": 0.027, "O": 0.061}, "rms_displacement_by_axis_at_298_K_Å": {"Ba": {"c": 0.092, "perpendicular to c": 0.084}, "Ni": {"c": 0.072, "perpendicular to c": 0.07}, "Ir": {"c": 0.063, "perpendicular to c": 0.061}, "O": {"c": 0.098, "perpendicular to c": 0.095}}}, "structure": {"cell": {"a": 5.765, "c": 14.234}, "sites": [["Ba", "2b", 0, 0, 0.25], ["Ba", "4f", "1/3", "2/3", 0.0856], ["Ni", "2a", 0, 0, 0], ["Ir", "4f", "1/3", "2/3", 0.6563], ["O", "6h", 0.5139, 0.0278, 0.25], ["O", "12k", 0.1706, 0.3412, 0.5824]], "relaxed_in": "r²SCAN+U (U = 2.4 eV on Ni)", "starting_structure": "a calculated one from the Materials Project"}, "ground_state": {"method": "r²SCAN+U", "program": "dft", "energy_above_hull_meV_per_atom": 10, "magnetic_order": "ferromagnetic"}, "notes_on_the_results": {"notes": ["The zone's boundary is listed only where a wave doubles the cell. The softest mode there has 42% of its kinetic energy on Ba, 36% on Ir and 16% on O, and moves the atoms mostly perpendicular to c.", "It's calculated as a metal, without LO–TO splitting, so if the real crystal has a gap, the top of each band of modes may be too low.", "The forces are those of its calculated ferromagnetic order at 0 K.", "The remaining notes are on the crystal's structure and ground state.", "The Ir ions lie on a symmetry axis and, by a rough count from the net moment, may have their d level partly filled. Uniform strains that split it led to no clearly lower state, but no run started from a Jahn–Teller distortion that alternates from ion to ion. So r²SCAN+U could have missed a gap that needs such a distortion, or an order of the orbitals or charges.", "The crystal comes out as a metal with its U, which suits insulators: a U favours moments, and an order of charges or orbitals that would open a gap can be missed.", "Spin–orbit coupling takes the ground state's density of states at the Fermi level from 0.43 to 0.26 per eV per atom."]}, "run_times": {"this_property": ["r²SCAN+U single point, 51 runs (spin-polarised): from 44 s (30 atoms, 192 k-points) to 8.2 min (60 atoms, 96 k-points) on 16 vCPUs (AMD EPYC), summing to 4.1 h.", "r²SCAN+U single point, 6 runs (60 atoms, 200 k-points, spin-polarised): 6.7 to 8.2 min each on 32 vCPUs (AMD EPYC), summing to 44 min.", "phonopy, phonon spectrum and thermal properties from given force constants (30 atoms): 3 s on 4 vCPUs (Intel Xeon).", "phonopy, phonon density of states from given force constants (30 atoms): 3 s on 4 vCPUs (Intel Xeon).", "phonopy, phonon dispersion from given force constants (30 atoms): 2 s on 4 vCPUs (Intel Xeon).", "Together these used 90 vCPU-hours."]}}